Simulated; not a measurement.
{"formula": "BaAu2In3", "space_group": "C2/m", "property": "relaxed structure and formation energy", "method": {"name": "r²SCAN", "program": "dft", "known_error": "On alloys and other crystals with few anions or none in our tests, it missed measured formation enthalpies by 0.05 eV per atom and volumes by 1.5% on average. Its competing phases and elements may have used any of our builds. Put on one zero, their energies agreed within 0.13 meV per atom in nine of ten, but about one magnetic run in fifty ended in another state."}, "notes": ["A learned potential took the relaxation's first steps, and DFT finished it. No distortion of lower symmetry was looked for, except any that an order of spins or orbitals brings, so the crystal may be unstable against one.", "The values with spin–orbit coupling rest on a further run, with no atom moved. All the others leave it out.", "The hull is built from a list of measured and predicted phases of these elements, in the same method. Most of those were relaxed by a learned potential and then loosely by DFT, which in a few left the potential's cell as it was.", "In our tests the cohesive energies of 22 transition metals missed by 0.4 eV per atom on average, and a compound carries its elements' errors in proportion.", "The states at the Fermi level are averaged over about 0.1 eV.", "A label such as Ba1 counts that element's sites, in the structure's order.", "The formation energy is relative to bcc Ba, fcc Au and tetragonal In.", "Our list of phases has no other structure of this formula, so none was compared."], "structure": {"cell": {"a": 18.429, "b": 4.577, "c": 11.418, "beta": 104.98}, "sites": [["Ba", "2a", 0, 0, 0], ["Ba", "4i", 0.1562, 0, 0.7047], ["Au", "4i", 0.2001, 0, 0.1238], ["Au", "4i", 0.3531, 0, 0.5359], ["Au", "4i", 0.4706, 0, 0.2098], ["In", "2d", 0, 0.5, 0.5], ["In", "4i", 0.0424, 0, 0.351], ["In", "4i", 0.212, 0, 0.3806], ["In", "4i", 0.3291, 0, 0.0341], ["In", "4i", 0.3745, 0, 0.7949]], "relaxed_in": "r²SCAN", "before_relaxation": {"source": "a calculated one from the Alexandria database", "space_group": "C2/m", "cell": {"a": 18.597, "b": 4.645, "c": 11.509, "beta": 104.77}, "sites": [["Ba", "2a", 0, 0, 0], ["Ba", "4i", 0.1571, 0, 0.7044], ["Au", "4i", 0.1994, 0, 0.1257], ["Au", "4i", 0.3537, 0, 0.5345], ["Au", "4i", 0.468, 0, 0.2073], ["In", "2d", 0, 0.5, 0.5], ["In", "4i", 0.041, 0, 0.3492], ["In", "4i", 0.2113, 0, 0.3818], ["In", "4i", 0.3273, 0, 0.033], ["In", "4i", 0.3757, 0, 0.7949]]}}, "values": {"formation_energy_eV_per_atom": -0.573, "energy_above_hull_meV_per_atom": 26, "cohesive_energy_eV_per_atom": 3.25, "band_gap_eV": 0.0, "states_at_fermi_level_per_eV_per_atom": 0.37, "unenhanced_sommerfeld_coefficient_mJ_per_K2_per_mol_of_atoms": 0.88, "density_g_per_cm3": 9.38, "volume_Å3_per_atom": 25.85, "magnetic_order": "none", "formation_energy_with_spin_orbit_eV_per_atom": -0.579, "band_gap_with_spin_orbit_eV": 0.0, "states_at_fermi_level_with_spin_orbit_per_eV_per_atom": 0.38, "dimensions_of_bonding": 3, "is_polar": false, "nearest_neighbours_Å": {"Au–In": 2.74, "Ba–Au": 3.46}, "neighbours": {"Ba1": "6 Au (4 at 3.46 and 2 at 3.59 Å) and 10 In (4 at 3.64, 2 at 3.88 and 4 at 3.99 Å)", "Ba2": "6 Au (2 at 3.54, 2 at 3.58 and 2 at 3.66 Å) and 10 In at 3.55 to 4.09 Å", "Au1": "6 In (1 at 2.82, 3 at 2.88 and 2 at 2.94 Å) and 3 Ba (1 at 3.59 and 2 at 3.66 Å)", "Au2": "7 In at 2.74 to 3.05 Å and 2 Ba at 3.54 Å", "Au3": "5 In at 2.85 to 3.22 Å and 4 Ba (2 at 3.46 and 2 at 3.58 Å)", "In1": "4 Au (2 at 2.84 and 2 at 3.22 Å), 4 In at 3.07 Å and 4 Ba at 3.94 Å", "In2": "4 Au (2 at 2.91 and 2 at 3.05 Å), 5 In (1 at 3.06, 2 at 3.07 and 2 at 3.42 Å) and 3 Ba (1 at 3.55, 1 at 3.88 and 1 at 4.04 Å)", "In3": "4 Au (1 at 2.74, 2 at 2.86 and 1 at 2.88 Å), 5 In (1 at 3.06, 2 at 3.18 and 2 at 3.56 Å) and 2 Ba at 3.65 Å", "In4": "4 Au (1 at 2.82, 1 at 2.85 and 2 at 2.88 Å), 1 In at 3.06 Å and 4 Ba (2 at 3.71 and 2 at 3.99 Å) [2 more In at 3.63 Å]", "In5": "4 Au (1 at 2.87, 1 at 2.88 and 2 at 2.94 Å), 5 In (1 at 3.06, 2 at 3.18 and 2 at 3.42 Å) and 3 Ba (2 at 3.64 and 1 at 3.89 Å) [distorted cuboctahedron]"}, "shortest_distances_of_other_pairs_Å": {"Au–Au": 3.76}, "lowest_mixture_of_other_formulas": [{"formula": "Ba4Au9In13", "space_group": "P-6m2", "share_of_atoms": 0.722, "formation_energy_eV_per_atom": -0.584, "structure_is_by_analogy": true}, {"formula": "BaAuIn3", "space_group": "I4mm", "share_of_atoms": 0.139, "formation_energy_eV_per_atom": -0.616, "structure_is_by_analogy": true}, {"formula": "BaAu2In2", "space_group": "Pnma", "share_of_atoms": 0.139, "formation_energy_eV_per_atom": -0.658, "structure_is_from": "the Materials Project"}], "energy_above_that_mixture_meV_per_atom": 26}, "notes_on_the_results": {"notes": ["The relaxed crystal is itself among the listed phases, one from Alexandria.", "No lower state came from starting with parallel spins."]}, "run_times": {"relaxation_and_ground_state": ["The learned potential PET-MAD, first guess at the structure, which DFT may not use (18 atoms): 17 s on 4 vCPUs (AMD EPYC).", "r²SCAN single point (18 atoms, 25 k-points, spin-polarised): 41 s on 4 vCPUs (Intel Xeon).", "r²SCAN single point, 4 runs (18 atoms): from 6 s (81 k-points, light settings) to 22 s (240 k-points) on 16 vCPUs (AMD EPYC), summing to 61 s.", "r²SCAN relaxation (18 atoms, 96 k-points, 5 steps): 33 s on 16 vCPUs (AMD EPYC).", "r²SCAN single point with band energies (18 atoms, 120 k-points, bands at 138 k-points): 40 s on 16 vCPUs (AMD EPYC).", "r²SCAN single point with density of states (18 atoms, 60 k-points, 480-point k-mesh for the density of states): 39 s on 16 vCPUs (AMD EPYC).", "r²SCAN+SOC single point with density of states (18 atoms, 60 k-points, 480-point k-mesh for the density of states): 3.7 min on 16 vCPUs (Intel Xeon).", "Together these used 1.8 vCPU-hours."]}}